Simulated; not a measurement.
{"formula": "C3H10N2O2", "space_group": "Pna2_1", "property": "effective masses", "method": {"name": "r²SCAN+rVV10 without spin–orbit coupling or phonons, as the bare bands' conductivity masses, averaged over each edge's carriers at 300 K", "program": "The DFT code and BoltzTraP2 26.3.1"}, "notes": ["A carrier's mass is the harmonic mean over directions.", "The distance to the next band is the least at one k-point, among the states within 0.1 eV of the edge.", "Values are capped at 50 mₑ. A heavier mass is only rough, and the interpolation's noise can make it far too light.", "The remaining notes are on the crystal's structure and ground state.", "In a crystal of molecules, the gap in r²SCAN+rVV10 was typically 35 to 45% narrower than by G₀W₀ in our tests."], "caution": "Some of these results are doubtful; see the notes after them.", "structure": {"cell": {"a": 9.313, "b": 6.766, "c": 9.104}, "sites": [["C", "4a", 0.026, 0.1308, 0], ["C", "4a", 0.1863, 0.6941, 0.1112], ["C", "4a", 0.2397, 0.2245, 0.3522], ["H", "4a", 0.0115, -0.0069, 0.9403], ["H", "4a", 0.0625, 0.6948, 0.3348], ["H", "4a", 0.0644, 0.8482, 0.5744], ["H", "4a", 0.0493, 0.4293, 0.9527], ["H", "4a", 0.1196, 0.2768, 0.8238], ["H", "4a", 0.1253, 0.1222, 0.0626], ["H", "4a", 0.1202, 0.3004, 0.5428], ["H", "4a", 0.1488, 0.7556, 0.8228], ["H", "4a", 0.1713, 0.3273, 0.2918], ["H", "4a", 0.2156, 0.073, 0.3171], ["O", "4a", 0.068, 0.617, 0.0716], ["O", "4a", 0.2194, 0.7212, 0.246], ["N", "4a", 0.0333, 0.2973, 0.8955], ["N", "4a", 0.2185, 0.255, 0.5077]], "relaxed_in": "r²SCAN+rVV10", "starting_structure": "a measured one from the Crystallography Open Database"}, "values": {"electron_mass_mₑ": 1.4, "electron_masses_by_direction_mₑ": {"along a": 0.77, "along b": 1.4, "along c": 5.3}, "electron_density_of_states_mass_mₑ": 2.4, "effective_density_of_conduction_states_at_300_K_per_cm3": 9.4e+19, "conduction_bottom_at": "Γ", "distance_to_the_next_conduction_band_eV": 0.0, "hole_mass_mₑ": 6.5, "hole_masses_by_direction_mₑ": {"along c": 4.0, "along b": 5.0, "along a": "over 50"}, "hole_density_of_states_mass_mₑ": 9.6, "effective_density_of_valence_states_at_300_K_per_cm3": 7.4e+20, "valence_top_at": "Γ", "distance_to_the_next_valence_band_eV": 0.0}, "ground_state": {"method": "r²SCAN+rVV10", "program": "dft", "energy_above_hull_meV_per_atom": 73, "magnetic_order": "none"}, "notes_on_the_results": {"notes": ["Holes, whose edge lies at Γ: 3.95 mₑ along c, 4.99 along b and 110 along a, with a harmonic mean of 6.49. Their density-of-states mass, with all bands and valleys, is 9.56 mₑ. At the edge's own wavevector, the next band lies 0.01 eV lower. Among the states within 0.1 eV of the edge, that vertical distance falls to zero."], "on_the_method": {"known_error": "We have no test on crystals of molecules or on bands as narrow as its holes', whose masses depend strongly on the functional, and whose real carriers often hop as small polarons."}}, "run_times": {"this_property": ["r²SCAN+rVV10 single point with band energies, 7 runs (68 atoms, 16 k-points): from 7 s (bands at 1 k-point) to 1.7 min (bands at 320 k-points) on 16 vCPUs (AMD EPYC), summing to 6.4 min.", "BoltzTraP2, band interpolation and Boltzmann transport (68 atoms, 8 bands, 451 irreducible k-points): 11 s on 4 vCPUs (AMD EPYC).", "Together these used 1.7 vCPU-hours."]}}